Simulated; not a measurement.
{"what": "One He atom of 15 eV hits bare W(100), along the normal, as an ion from a plasma would", "aimed_at": "point 21 of an evenly scattered sequence", "series": "Other records change one of the energy, the projectile, the angle, the aim and the surface.", "method": "Born–Oppenheimer dynamics on r²SCAN forces from plane-wave PAW DFT in VASP, at a cutoff of 400 eV, with the PAW files W_sv_GW and He_GW, one k-point off Γ, Gaussian smearing of 0.2 eV and no dipole correction. Our script moved the atoms by velocity Verlet, with a varying time step. The slab was relaxed in r²SCAN, to forces of 0.04 eV/Å, and starts at rest, with no thermal or zero-point motion. The He arrives as a neutral atom with 15 eV far from the surface, and stands for an ion that has been neutralised on its way in. The atoms at the slab's back are on weak springs, with friction and a mass of at least 16 daltons, so that they take up the shock as a deep solid would. Atoms over 3.6 Å to the side of the first contact have a weaker friction, which takes up what would have spread sideways, unless the projectile has touched them or they're off their sites. Spin-polarised states are tried as atoms come loose, but only for H and for those with two or more unpaired electrons when free, and not always for fast ones, which can be taken out from 1 Å beyond a bond's length. If a trial's state is lower, and the atom or group that gains the moment is loose, that gets the difference back as motion, having been pulled back by too high a state. Otherwise the difference is lost. Whatever comes clear of the slab is taken out of the cell, and its energy is corrected for the rest of its way by calculating it and the slab apart. The run ends 60 fs after the last atom had 1 eV or was on its way out, or at a limit of time or steps. It goes on for up to 510 fs after the hardest collision while a halogen, or a projectile heavier than He, is driven in and most of the energy is potential, since it may then rebound. If a bond has changed, an atom other than H is over 2 Å from its place, or the slab has gained or lost an atom, it's then relaxed with its back held, which is a sudden quench.", "surface": "The slab was cut from the bulk crystal, with 7 atomic layers. The lowest 2 are held at the bulk's places. The cell is narrower than the usual one, in which the electrons converged too slowly. That should matter little, since He of this energy hardly moves W. For this impact it was thickened by 1.6 Å of its crystal. The cell is W₆₄, over 80 Å², and 11.1 Å thick. Here only 8 atoms count as its back, and the rest are free. In r²SCAN its top layer relaxed into the c(2×2) zigzag, with its atoms 0.28 Å to either side of their ideal places.", "known_errors": "This is one trajectory, and no yield or mean. The first collision changes smoothly with the aim and the energy, but what leaves and what damage stays can change wholly with a shift of a few tenths of an Å, as a real surface's vibrations would bring. The surface is undamaged, where one under a plasma is soon disordered. The electrons stay in their ground state, so an ion's neutralisation energy and any heating of the electrons are left out. Along the part of its path that lies no more than 1 Å outside the slab, Lindhard and Scharff's formula puts the projectile's loss to them at 0.6 eV (4% of its energy), which is only a rough guide for so slow an atom. The usual cells' sizes and frictions were tested with the learned potential NEP89 and a ZBL repulsion, on 780 impacts of Ar at 25 to 75 eV on 13 surfaces, against cells of about 800 to 1,500 atoms, which for the amorphous ones were wider but no deeper. The projectile's fate was the same in 97%, and the energy that it kept differed by a mean 0.4% of the impact's. Where either cell lost an atom off its top, both lost as many in about 70%. The counts of broken bonds differed by 28% of their mean. In r²SCAN this method passed our check against measured scattering and trapping of noble gases on Pt and W, which doesn't test damage or sputtering. For Xe of 4 to 14 eV on Pt(111), the 89 of 96 trajectories that left at the measured angles lost a mean 47% of their energy, against 53% measured at 800 K (Rettner, Barker and Bethune, Phys. Rev. Lett. 67, 2183 (1991), read off a later replot). Their mean error was 11% of the loss, and 34% of its larger changes, of which 94% had the right sign. That met the mark that we had set beforehand. Of He atoms of 8, 15 and 25 eV on W(100), in a narrower cell of 64 atoms with the c(2×2) reconstruction, 0 of 32, 4 of 32, 9 of 32 weren't reflected, which a thin slab and a short run overstate, against 1%, 6%, 20% measured (van Gorkum and Kornelsen, Radiat. Eff. 52, 25 (1980)). That met the mark that we had set beforehand.", "depths": "Depths count down from the host's top, which is the highest atom of its own elements in the slab at rest, outside any loose molecule, and are negative above that. Bonds are judged by distance.", "first_atoms_near_the_line_of_flight_in_r²SCAN": [{"atom": "W", "depth_Å": 0.0, "off_the_line_by_Å": 0.7, "bonded_to": "9 W", "its_shortest_bond_Å": 2.49, "Bader_charge_e": -0.11}, {"atom": "W", "depth_Å": 1.5, "off_the_line_by_Å": 1.57, "bonded_to": "13 W", "its_shortest_bond_Å": 2.49, "Bader_charge_e": 0.07}, {"atom": "W", "depth_Å": 3.1, "off_the_line_by_Å": 0.66, "bonded_to": "14 W", "its_shortest_bond_Å": 2.71, "Bader_charge_e": 0.02}, {"atom": "W", "depth_Å": 4.66, "off_the_line_by_Å": 1.57, "bonded_to": "14 W", "its_shortest_bond_Å": 2.72, "Bader_charge_e": 0.03}], "outcome_in_r²SCAN": "The He is reflected, and keeps 14.39 eV (95.9% of its energy). Nothing else leaves within 113 fs. No bond is left broken or new.", "the_trajectory_in_r²SCAN": {"fs": 113, "steps": 116, "the_projectile's_greatest_depth_Å": -0.77, "its_closest_approaches_Å": {"W": 1.18}, "what_came_clear": [{"what": "He", "through": "the top", "clear_after_fs": 51, "kinetic_energy_far_away_eV": 14.39, "degrees_from_the_normal": 68, "turned_by_degrees": 112, "cost_of_the_rest_of_its_way_when_taken_out_eV": -0.01}], "greatest_kinetic_energy_of_one_of_the_slab's_atoms_eV": {"W": {"in_the_trajectory": 0.57, "from_a_head-on_collision_of_two_free_atoms": 1.25}}, "where_the_energy_is_at_the_end_eV": {"the_motion_of_all_that_left": 14.39, "the_motion_of_all_that_stayed": 0.2, "potential_energy": 0.39, "taken_up_by_friction": 0.02, "lost_by_the_total's_error": -0.01}, "some_steps": {"columns": ["fs", "the projectile's depth, Å", "its kinetic energy, eV", "its nearest atom, Å", "the slab's kinetic energy, eV", "the potential energy, eV"], "rows": [[0.5, -3.42, 14.98, "W 3.49", 0.0, 0.03], [2.9, -2.77, 14.91, "W 2.86", 0.0, 0.1], [5.3, -2.12, 14.75, "W 2.24", 0.0, 0.26], [7.8, -1.47, 13.7, "W 1.63", 0.0, 1.29], [11.1, -0.83, 4.86, "W 1.18", 0.2, 10.07], [14.0, -0.78, 12.18, "W 1.65", 0.56, 2.27], [16.6, -0.85, 12.5, "W 2.19", 0.58, 1.95], [24.4, -1.26, 13.5, "W 2.22", 0.55, 0.98], [32.0, -1.86, 13.9, "W 2.34", 0.46, 0.66], [42.0, -2.77, 14.28, "W 2.97", 0.33, 0.41], [49.4, -3.49, 14.37, "W 3.71", 0.25, 0.39], [89.4, null, null, null, 0.24, 0.37]]}}, "the_hardest_collision": {"about": "The step with the greatest force on the projectile, before anything had left. Its potential energy counts from the slab at rest and the projectile far away, and is a single point in each method on r²SCAN's structures. ", "fs": 11.1, "depth_Å": -0.83, "nearest_atom": "W", "distance_Å": 1.18, "r²SCAN_force_eV_per_Å": 45.1, "the_projectile's_kinetic_energy_eV": 4.86, "potential_energy_eV": {"r²SCAN": 10.08, "r²SCAN+rVV10": 10.03, "PBEsol": 9.67, "RPBE": 10.42}, "the_methods'_spread": "0.75 eV, which is 5% of the impact's energy"}, "starting_structure": {"about": "36 atoms at and beneath the first contact, relaxed in r²SCAN. All places are in Cartesian Å, with x and y from the aim, and z from the host's top. The line of flight crosses x = y = 0 at z = 2.00.", "cell": [[0.0, 8.942, 0.0], [-8.942, -4.471, 0.0], [0.0, 0.0, 25.1]], "atoms": ["W -0.66 -0.25 0.00", "W 1.55 -1.93 0.00", "W 1.55 2.55 0.00", "W -2.92 -1.92 0.00", "W 3.81 -0.25 0.00", "W -2.92 2.55 0.00", "W -0.66 4.22 0.00", "W -5.13 -0.24 0.00", "W 1.56 0.07 -1.50", "W -0.67 2.23 -1.50", "W -0.67 -2.24 -1.50", "W -2.91 0.07 -1.50", "W 3.80 2.23 -1.50", "W 3.80 -2.24 -1.50", "W 1.56 -4.40 -1.50", "W -2.91 -4.40 -1.50", "W -0.66 0.02 -3.10", "W 1.57 -2.19 -3.10", "W 1.57 2.28 -3.10", "W -2.90 -2.18 -3.10", "W -2.90 2.29 -3.10", "W 3.81 0.02 -3.10", "W -0.66 -4.45 -3.10", "W -5.14 0.02 -3.10", "W 1.57 0.04 -4.66", "W -0.66 -2.20 -4.66", "W -0.66 2.27 -4.66", "W -2.90 0.04 -4.66", "W 3.81 -2.20 -4.66", "W 3.81 2.27 -4.66", "W 1.57 -4.43 -4.66", "W -2.90 -4.43 -4.66", "W -0.66 0.04 -6.27", "W 1.58 -2.19 -6.27", "W 1.58 2.28 -6.27", "W -2.89 -2.19 -6.27"]}, "run_times": ["r²SCAN relaxation in VASP, 3 runs (64 atoms): 2,251 to 3,655 s each on 32 vCPUs (AMD EPYC).", "single points of a free atom or molecule in VASP, in several spin states (r²SCAN) (1 atoms): 33 s on 16 vCPUs (AMD EPYC).", "a leg of a r²SCAN trajectory in VASP (65 atoms): 5,668 s on 32 vCPUs (Intel Xeon).", "single points in VASP (r²SCAN, r²SCAN+rVV10, PBEsol, RPBE), 2 runs (64 to 65 atoms): 758 to 1,292 s each on 32 vCPUs (AMD EPYC, Intel Xeon).", "single points of a free atom or molecule in VASP, in several spin states (r²SCAN, r²SCAN+rVV10, PBEsol, RPBE) (1 atoms): 79 s on 16 vCPUs (AMD EPYC).", "r²SCAN single point in VASP, with Bader's charges by critic2 (64 atoms): 726 s on 32 vCPUs (Intel Xeon)."]}